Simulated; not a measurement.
{"formula": "Pb3O2(SeO3)", "space_group": "Cmc2_1", "property": "Seebeck coefficient against doping and temperature", "of": {"carriers": "holes"}, "method": {"name": "Boltzmann equation at a constant relaxation time, on HSE06's bands with spin–orbit coupling, as our own script fitted them to its levels and r²SCAN's", "program": "The DFT code and BoltzTraP2 26.3.1", "known_error": "In our only tests with gaps over 1 eV in r²SCAN, on three oxides and TiCoSb, whose gaps reach 2.2 eV, it fell short of all 14 measured coefficients, typically by a third."}, "notes": ["BoltzTraP2 interpolated the bands from 159 k-points that symmetry leaves distinct, and misses further points near the edges by about 1 meV.", "Each mass is that of one parabolic band with as many holes and the same conductivity or Seebeck coefficient.", "The values without an axis are for grains of all orientations side by side.", "While one sign of carrier conducts, the coefficient depends on how the relaxation time changes with energy, and not on its length. The second set of values has scattering in proportion to the density of states, which in doped crystals missed measurements by more, nearly always falling short, and sometimes had the wrong sign.", "The highest power factor is sought among the dopings of 10¹⁷ to 10²¹ per cm³ that give the coefficient the carriers' own sign, and leave the Fermi level within 0.5 eV of the gap.", "Doping only moves the Fermi level in the static crystal's bands, which is crude at 10²¹ per cm³. Phonon drag and polarons are left out, and whether the crystal can be so doped or so heated isn't calculated.", "The remaining notes are on the crystal's structure and ground state.", "The gap in r²SCAN+rVV10 is typically 20 to 30% too narrow, by our tests.", "With spin–orbit coupling a gap in r²SCAN+rVV10 is usually too narrow, so it needn't be nearer the real one than the gap without."], "structure": {"cell": {"a": 10.523, "b": 10.64, "c": 5.728}, "sites": [["Pb", "4a", 0, 0.1182, 0], ["Pb", "8b", 0.2469, 0.1146, 0.4993], ["Se", "4a", 0, 0.3721, 0.5542], ["O", "4a", 0, 0.2198, 0.4664], ["O", "8b", 0.1284, 0.4308, 0.4063], ["O", "8b", 0.134, 0.0026, 0.2364]], "relaxed_in": "r²SCAN+rVV10", "starting_structure": "a measured one from the Crystallography Open Database"}, "values": {"net_doping_per_cm3": [1e+18, 1e+19, 1e+20, 1e+21], "seebeck_coefficient_microvolt_per_K": {"300 K": [601, 404, 217, 80], "600 K": [700, 502, 306, 128], "900 K": [745, 546, 349, 158]}, "seebeck_coefficient_with_scattering_by_density_of_states_microvolt_per_K": {"300 K": [530, 333, 152, 37], "600 K": [638, 440, 248, 96], "900 K": [702, 504, 308, 137]}, "seebeck_coefficient_by_axis_microvolt_per_K": {"a": {"300 K": [639, 442, 253, 109], "600 K": [738, 540, 343, 152], "900 K": [768, 570, 371, 170]}, "b": {"300 K": [588, 391, 201, 47], "600 K": [667, 469, 272, 88], "900 K": [706, 507, 309, 115]}, "c": {"300 K": [615, 419, 244, 128], "600 K": [759, 561, 366, 181], "900 K": [808, 610, 412, 216]}}, "conductivity_over_relaxation_time_1e18_per_ohm_m_s": {"300 K": [0.016, 0.16, 1.5, 12], "600 K": [0.013, 0.13, 1.3, 11], "900 K": [0.011, 0.11, 1.1, 9.9]}, "conductivity_over_relaxation_time_by_axis_1e18_per_ohm_m_s": {"a": {"300 K": [0.01, 0.1, 1.0, 12], "600 K": [0.011, 0.11, 1.2, 12], "900 K": [0.011, 0.11, 1.1, 11]}, "b": {"300 K": [0.034, 0.34, 3.2, 19], "600 K": [0.023, 0.23, 2.2, 15], "900 K": [0.016, 0.16, 1.6, 12]}, "c": {"300 K": [0.0046, 0.045, 0.43, 5.4], "600 K": [0.0052, 0.052, 0.52, 6.0], "900 K": [0.0059, 0.059, 0.6, 6.5]}}, "fermi_level_below_the_valence_band_top_eV": {"300 K": [-0.12, -0.05, 0.01, 0.13], "600 K": [-0.29, -0.18, -0.05, 0.11], "900 K": [-0.5, -0.32, -0.14, 0.08]}, "conductivity_mass_in_electron_masses": {"300 K": [1.7, 1.7, 1.8, 2.3], "600 K": [2.1, 2.2, 2.2, 2.5], "900 K": [2.5, 2.5, 2.5, 2.8]}, "seebeck_mass_in_electron_masses": {"300 K": [2.3, 2.3, 2.4, 2.8], "600 K": [2.5, 2.5, 2.5, 2.5], "900 K": [2.3, 2.3, 2.3, 2.2]}, "highest_power_factor_over_relaxation_time_1e10_W_per_m_K2_s": {"300 K": 8.6, "600 K": 19, "900 K": 25}, "doping_at_that_power_factor_per_cm3": {"300 K": 4e+20, "600 K": 6e+20, "900 K": 8e+20}, "seebeck_coefficient_at_that_power_factor_microvolt_per_K": {"300 K": 131, "600 K": 162, "900 K": 176}, "gap_of_these_bands_eV": 3.36}, "ground_state": {"method": "r²SCAN+rVV10", "program": "dft", "energy_above_hull_meV_per_atom": 0, "magnetic_order": "none"}, "notes_on_the_results": {"notes": ["The bands are r²SCAN's, corrected by a fit to HSE06's own levels at 38 k-points. Near the edges the fit misses a point that is left out of it by about 2 meV, on average.", "The bands have a gap of 3.36 eV, against a gap of 2.81 eV in r²SCAN with spin–orbit coupling.", "Within 0.3 eV of their top, the valence bands have maxima at Γ (one valley)."]}, "run_times": {"this_property": ["r²SCAN single point, 2 runs (18 atoms): 18 s (36 k-points) and 44 s (128 k-points) on 4 vCPUs (AMD EPYC).", "r²SCAN single point with band energies (18 atoms, 36 k-points, bands at 53 k-points): 13 s on 16 vCPUs (AMD EPYC).", "r²SCAN single point with band energies, 2 runs (18 atoms, 36 k-points): 28 s (bands at 11 k-points) and 31 s (bands at 15 k-points) on 4 vCPUs (AMD EPYC).", "r²SCAN+SOC single point with band energies, 6 runs (18 atoms, 36 k-points): from 18 s (bands at 8 k-points) to 50 s (bands at 64 k-points) on 16 vCPUs, summing to 3.4 min.", "Gaussian-process model of a hybrid's correction to the bands, 3 runs: 2 to 3 s each on 4 vCPUs (AMD EPYC), summing to 7 s.", "HSE06+SOC single point with band energies, 5 runs (18 atoms, 3×3×3 k-mesh, bands at 6 k-points, light settings): 1.8 to 4.4 min each on 32 vCPUs, summing to 15 min.", "BoltzTraP2, band interpolation and Boltzmann transport (18 atoms, 22 bands, 159 irreducible k-points): 8 s on 4 vCPUs (AMD EPYC).", "BoltzTraP2, band interpolation and search for valleys (18 atoms, 22 bands, 159 irreducible k-points): 3 s on 4 vCPUs (AMD EPYC).", "Together these used 9.3 vCPU-hours."]}}